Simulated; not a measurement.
{"formula": "BeZnSi2As4", "space_group": "I-4", "property": "surface energy and band edges", "of": {"face": "(1 1 0)", "terminations": ["BeSiAs2, with ZnSiAs2 at 1.93 Å beneath it as cut", "ZnSiAs2, with BeSiAs2 at 1.93 Å beneath it as cut"]}, "method": {"name": "r²SCAN on a slab, with HSE06 for the band edges that are marked so", "program": "dft", "known_error": "In our tests on ten faces, ionisation energies were on average 0.4 eV off in HSE06 and 0.8 in r²SCAN, and up to 1.1 and 1.7 too low (MgO), and seven faces' affinities 0.3 and 0.4 eV off on average, and up to 0.9 and 1.2; the surface energy is untested."}, "notes": ["The band edges are the crystal's own, and leave out the face's states in the gap, which either side may hold.", "The cut breaks 4.8 Si–As (2.36 to 2.37 Å), 2.4 Be–As (2.28 Å) and 2.4 Zn–As (2.42 Å) bonds per nm², for the two new faces together.", "The slab's two sides differ, so its energy and stress are their means, and any pair of numbers is in the order of the terminations.", "The slab is bare and stoichiometric. A learned potential (PET-OMat) chose its cut and starting positions, from which r²SCAN relaxed it, with its middle held. A reconstruction may have been missed.", "The remaining notes are on the crystal's structure and ground state.", "The gap in r²SCAN is typically 20 to 30% too narrow, by our tests."], "values": {"mean_surface_energy_J_per_m2": 0.87, "ionisation_energy_eV": [5.37, 5.28], "electron_affinity_eV": [3.95, 3.86], "ionisation_energy_hse06_eV": [5.58, 5.46], "electron_affinity_hse06_eV": [3.82, 3.7], "empty_surface_states_below_conduction_bottom_eV": 0.82, "mean_tensile_surface_stress_averaged_over_directions_N_per_m": 0.8, "outer_atoms_move_out_from_slab_middle_A": [{"As": {"least": 0.14, "greatest": 0.38}, "Si": -0.45, "Be": -0.44}, {"As": {"least": 0.05, "greatest": 0.28}, "Si": -0.46, "Zn": -0.41}]}, "structure": {"cell": {"a": 5.464, "c": 10.814}, "sites": [["Be", "2a", 0, 0, 0], ["Zn", "2c", 0, 0.5, 0.25], ["Si", "2b", 0, 0, 0.5], ["Si", "2d", 0, 0.5, 0.75], ["As", "8g", 0.2374, 0.248, 0.8802]], "relaxed_in": "r²SCAN", "starting_structure": "a calculated one from the Open Quantum Materials Database", "slab": {"atoms": 40, "thickness_A": 19.3, "surface_cell": {"a": 6.65, "b": 6.65, "gamma": 108.9}}}, "ground_state": {"method": "r²SCAN", "program": "dft", "energy_above_hull_meV_per_atom": 10, "magnetic_order": "none"}, "run_times": {"this_property": ["The learned potential PET-OMat, first guess at the structure, which DFT may not use (8 atoms): 8 s on 4 vCPUs (AMD EPYC).", "The learned potential PET-OMat, screening and relaxations of candidate slabs, 4 runs (at most 128 atoms): from 24 s (1 face) to 5.0 min (14 faces) on 16 vCPUs (AMD EPYC), summing to 7.7 min.", "r²SCAN single point, 27 runs: from 15 s (16 atoms, 105 k-points) to 5.1 min (80 atoms, 54 k-points, cell with vacuum) on 16 vCPUs (AMD EPYC), summing to 32 min.", "r²SCAN single point, 7 runs: from 17 s (8 atoms, 112 k-points) to 33 s (24 atoms, 9 k-points, cell with vacuum) on 4 vCPUs (AMD EPYC), summing to 2.8 min.", "r²SCAN relaxation in a fixed cell, 8 runs (cell with vacuum): from 23 s (24 atoms, 9 k-points, 6 steps) to 3.5 min (64 atoms, 15 k-points, 8 steps) on 16 vCPUs, summing to 16 min.", "r²SCAN single point with band energies, 4 runs (cell with vacuum): from 72 s (40 atoms, 25 k-points, bands at 20 k-points) to 3.4 min (80 atoms, 15 k-points, bands at 17 k-points) on 16 vCPUs (AMD EPYC), summing to 11 min.", "r²SCAN single point with band energies, 2 runs (8 atoms, bands at 1 k-point): 8 s (4×4×4 k-mesh) and 10 s (5×5×5 k-mesh) on 4 vCPUs (AMD EPYC).", "HSE06 single point with band energies (8 atoms, 5×5×5 k-mesh, bands at 4 k-points): 45 s on 16 vCPUs (AMD EPYC).", "HSE06 single point, 4 runs (cell with vacuum): from 7.8 min (24 atoms, 9 k-points) to 41 min (48 atoms, 6 k-points) on 16 vCPUs (AMD EPYC), summing to 1.8 h.", "Together these used 46 vCPU-hours.", "These runs were for 6 cuts of its faces together."]}}